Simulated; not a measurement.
{"formula": "La2MgGeO6", "space_group": "R-3", "property": "Pockels effect", "method": {"name": "the symmetry of the structure as r²SCAN relaxed it, within 0.03 Å", "program": "dft", "known_error": "It is exact for that structure, but the relaxation can lose a weak distortion, and can't find one that the starting structure's symmetry forbids."}, "notes": ["The remaining notes are on the crystal's structure and ground state.", "The gap in r²SCAN is typically 20 to 30% too narrow, by our tests."], "structure": {"cell": {"a": 5.521, "c": 13.334}, "sites": [["La", "6c", 0, 0, 0.2506], ["Mg", "3a", 0, 0, 0], ["Ge", "3b", 0, 0, 0.5], ["O", "18f", 0.0148, 0.4494, 0.2477]], "relaxed_in": "r²SCAN", "starting_structure": "a measured one from the Crystallography Open Database"}, "values": {"largest_r_pm_per_V": 0.0, "largest_n3r_pm_per_V": 0.0, "largest_n3r_over_the_permittivity_along_the_field_pm_per_V": 0.0}, "ground_state": {"method": "r²SCAN", "program": "dft", "energy_above_hull_meV_per_atom": 0, "magnetic_order": "none"}, "notes_on_the_results": {"notes": ["It is zero, since the crystal has an inversion centre.", "The remaining notes are on the crystal's structure and ground state.", "The crystal's relaxation began in space group R3 with 10 atoms in the primitive cell, and ended within 0.03 Å of the higher symmetry of space group R-3."]}}